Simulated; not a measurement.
{"material": "amorphous Ge₄₁As₂₈Te₃₁", "nominal_atomic_percent": {"As": 28.0, "Ge": 41.0, "Te": 31.0}, "how_its_cells_were_made": "A learned potential (a NEP) cooled 6 melts of about 100 atoms (starting temperature 1200 K) at 0.7 K/ps, under 0.3 GPa, and another, PET-MAD, annealed them. VASP, in r²SCAN+rVV10 without spin, then relaxed each glass's atoms and volume at 0 K. The melts were cooled under a load, which was chosen to bring six trial glasses near their measured densities. So fast a quench leaves more disorder than a real glass has, and the composition may really crystallise or unmix.", "cell": "Number 6 of 6. One cell's values scatter about the glass's.", "atoms_in_the_cell": {"As": 28, "Ge": 41, "Te": 31}, "structure": {"method": "A learned potential's quench, last relaxed in r²SCAN+rVV10 by our DFT code.", "cubic_cell_side_angstrom": 14.046, "positions_angstrom": {"As": [[3.89, 1.24, 8.43], [6.67, 1.31, 6.69], [13.0, 9.1, 1.37], [13.64, 7.1, 8.8], [8.58, 0.62, 12.95], [5.41, 6.76, 0.14], [6.75, 13.95, 10.63], [6.93, 12.87, 6.47], [6.51, 4.08, 9.64], [5.16, 7.86, 3.81], [7.78, 6.55, 0.86], [9.95, 1.65, 9.02], [12.57, 3.44, 7.18], [7.2, 7.97, 10.36], [5.59, 10.01, 2.71], [8.88, 1.99, 5.83], [0.6, 7.32, 0.54], [10.97, 3.2, 13.06], [4.42, 13.47, 9.97], [2.52, 4.83, 8.41], [9.74, 1.87, 0.72], [6.47, 6.42, 8.55], [4.13, 6.34, 2.18], [7.74, 1.31, 3.78], [9.36, 12.86, 5.98], [8.61, 8.8, 0.21], [10.08, 9.47, 3.71], [11.27, 7.01, 5.88]], "Ge": [[0.81, 12.33, 6.35], [12.54, 7.56, 3.73], [8.32, 4.35, 5.95], [10.53, 4.76, 11.03], [3.97, 6.69, 8.91], [10.38, 1.34, 11.46], [12.03, 13.01, 14.03], [5.2, 9.35, 10.75], [8.08, 10.09, 2.27], [3.39, 0.94, 3.9], [13.22, 10.82, 13.6], [1.86, 10.48, 10.35], [4.08, 3.4, 9.65], [5.68, 4.49, 3.02], [1.29, 1.77, 11.63], [13.23, 5.81, 6.76], [9.44, 10.37, 5.92], [9.8, 13.89, 3.42], [2.33, 9.08, 0.83], [0.49, 3.89, 3.32], [8.43, 12.48, 1.77], [12.08, 0.9, 1.75], [7.53, 12.31, 8.86], [10.32, 5.22, 4.54], [13.36, 14.01, 5.31], [5.44, 1.95, 12.33], [11.49, 11.86, 9.96], [6.0, 1.79, 0.74], [0.4, 1.82, 6.78], [7.49, 1.68, 9.03], [9.85, 13.22, 8.55], [9.62, 12.6, 13.66], [0.91, 5.61, 10.29], [4.85, 9.13, 0.52], [7.95, 9.77, 8.77], [14.04, 7.36, 12.18], [1.49, 1.25, 9.01], [3.01, 11.96, 3.08], [1.03, 9.02, 8.28], [10.89, 7.93, 0.6], [7.85, 3.08, 2.01]], "Te": [[2.28, 3.01, 5.3], [10.52, 9.52, 8.22], [0.65, 12.77, 8.93], [9.37, 5.4, 8.08], [13.66, 9.99, 6.3], [11.27, 5.71, 2.02], [13.28, 9.83, 11.09], [7.1, 9.27, 6.32], [3.16, 7.78, 11.23], [12.99, 3.75, 10.23], [5.65, 4.57, 5.79], [9.51, 10.98, 11.63], [11.31, 7.12, 12.16], [3.37, 8.46, 7.02], [5.92, 13.26, 1.32], [7.57, 6.8, 3.47], [4.42, 10.75, 8.59], [3.71, 2.71, 1.75], [1.72, 11.37, 13.77], [7.29, 4.21, 12.08], [12.56, 13.94, 11.59], [3.3, 3.74, 12.13], [3.25, 14.03, 12.27], [13.28, 2.82, 0.12], [11.69, 11.34, 2.99], [3.36, 12.34, 5.74], [1.95, 9.52, 3.39], [12.08, 3.1, 4.49], [0.75, 6.26, 4.64], [5.59, 10.94, 12.77], [0.89, 14.01, 3.11]]}}, "density": {"method": "The volume that VASP's r²SCAN+rVV10 gave after the learned potential's quench.", "known_error": "It was about 4% under the measured density in 32 chalcogenide glasses and films.", "g_per_cm3": 5.41}, "thermal_conductivity": {"method": "Calculated by the harmonic theory of Allen and Feldman, in r²SCAN+rVV10 without spin, by our plane-wave PAW DFT code. That relaxed the cell's atoms again at its volume, to 0.003 eV/Å, and found its force constants by perturbation theory, at 300 eV and Γ. They were interpolated to 4×4×4 wavevectors. The long-ranged forces of the Born charges are left out in this cell, where the filled and empty levels at that k-point, which may be a defect's, lie within 0.5 eV, and the levels there are smeared by 0.05 eV. A mode's diffusivity sums its couplings to the others by the heat flux, and we gave that sum's delta function a Gaussian's standard deviation of 0.4 meV, which is four spacings of the lower half of the modes. The modes have Bose–Einstein statistics, and the structure is frozen at every temperature. Anharmonicity, the long free paths of sound waves, any electrons' heat and a film's interfaces are left out.", "known_error": "It usually reads low, and it failed its check on changes. For about 35 chalcogenide glasses and films at room temperature, it gave a median of about 0.75 of the measured value, and 0.6 to 1.15 for eight in ten. Most bulk selenides read about 0.7, as did Ge₂Sb₂Te₅, the best-measured film, while one laboratory's films and two Te-rich glasses mostly read high. It followed the changes among bulk Ge–Ga–Se glasses, but among like tellurides it did worse than assuming none. Other temperatures are unchecked, and many such glasses soften or crystallise below 600 K.", "at_300_k_w_per_m_k": 0.178, "along_x_y_and_z_at_300_k_w_per_m_k": [0.165, 0.195, 0.175], "by_temperature_w_per_m_k": {"100 K": 0.162, "150 K": 0.172, "200 K": 0.175, "250 K": 0.177, "300 K": 0.178, "400 K": 0.18, "500 K": 0.18, "600 K": 0.18}}, "run_times": ["r²SCAN+rVV10 relaxation, perturbation theory and Allen–Feldman sums in our DFT code (100 atoms): 860 s on 16 vCPUs (AMD EPYC)."]}